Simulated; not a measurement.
{"formula": "KZnF3", "space_group": "Pm-3m", "property": "the elastic constants, and the bulk, shear and Young's moduli", "method": {"name": "small strains, starting from the crystal as relaxed in BLYP", "program": "our DFT code", "run_in": "BLYP", "as_run": ["Our DFT code strained the relaxed crystal, in BLYP."], "in_general": "The cell is strained slightly along each independent direction, its atoms are relaxed, and the elastic constants are read from the stresses, in the ground state's own method and magnetic order. The moduli are Hill's means for a dense polycrystal at 0 K. They say how a perfect crystal gives at first, and nothing of when it yields or breaks. Our DFT code, VASP or ABINIT gives the forces and stresses, and our own scripts fit the constants to them. Outside our DFT code they also relax the atoms, and they correct VASP's stress for its cutoff."}, "notes": ["Our DFT code strained the relaxed crystal, in BLYP."], "structure": {"cell": {"a": 4.162}, "sites": [["K", "1a", 0, 0, 0], ["Zn", "1b", 0.5, 0.5, 0.5], ["F", "3c", 0, 0.5, 0.5]], "relaxed_in": "BLYP", "starting_structure": "a measured one from the Crystallography Open Database"}, "values": {"bulk_modulus_in_GPa": 67, "shear_modulus_in_GPa": 31, "Young's_modulus_in_GPa": 81}, "notes_on_the_results": {"notes": ["Elastic constants in GPa (atoms relaxed under strains of about 1%): C₁₁ = 108, C₁₂ = 46.0, C₄₄ = 31.2.", "A polycrystal, by Hill's mean: bulk modulus 66.5 GPa, shear modulus 31.0 GPa, Young's modulus 80.5 GPa, Poisson's ratio 0.30."]}, "run_times": {"this_calculation": ["Our DFT code, BLYP relaxation in a fixed cell for the elastic constants, 2 runs (5 atoms, 256 k-points, 1 step): 2 to 3 s each on 4 vCPUs."]}}